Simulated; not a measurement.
{"formula": "NiFe3Sb2(PO4)6", "space_group": "R3", "property": "Bader charges", "method": {"name": "r²SCAN+U (U = 2.4 eV on Ni and 2.5 eV on Fe), with Bader's analysis of the density", "program": "our DFT code", "known_error": "In our tests on over 100 crystals, our DFT code's and VASP's mean charges of an element differed by 0.01 e in the median, and by about 0.3 e at most, in perchlorates, where our DFT code's match a calculation with all the electrons."}, "notes": ["Sites are numbered by element in the order of the structure's list, and are given only where an element's atoms differ by 0.05 e or more.", "A Bader charge is not an oxidation state: in a salt it's usually smaller, and in an alloy it also counts how the atoms share the space.", "Our own script averages the atoms' charges, and gives any maximum of the density on a bond between two like atoms of a non-metal or metalloid to those atoms.", "The values leave out spin–orbit coupling.", "The remaining notes are on the crystal's structure and ground state.", "In our tests on oxides, the gap in r²SCAN with a U missed measured ones by 0.5 eV on average, and was about as often too wide as too narrow.", "r²SCAN+U can choose the wrong magnetic order, or give one to a crystal that really has none."], "values": {"mean_charges_e": {"Ni": 1.47, "Fe": 2.06, "Sb": 2.27, "P": 3.89, "O": -1.48}, "charges_of_unlike_sites_e": {"Sb1": 2.14, "Sb2": 2.41, "O1": -1.5, "O2": -1.49, "O3": -1.51, "O4": -1.43, "O5": -1.5, "O6": -1.5, "O7": -1.48, "O8": -1.43}, "mean_basin_volumes_Å3": {"Ni": 8.9, "Fe": 7.6, "Sb": 16.8, "P": 2.9, "O": 15.4}}, "structure": {"cell": {"a": 8.621, "c": 21.364}, "sites": [["Ni", "3a", 0, 0, -0.0001], ["Fe", "3a", 0, 0, 0.2042], ["Fe", "3a", 0, 0, 0.5027], ["Fe", "3a", 0, 0, 0.7023], ["Sb", "3a", 0, 0, 0.3588], ["Sb", "3a", 0, 0, 0.8552], ["P", "9b", -0.0005, 0.2917, 0.1019], ["P", "9b", 0.0394, 0.666, 0.2664], ["O", "9b", -0.0019, 0.8019, 0.5408], ["O", "9b", 0.0039, 0.8042, 0.6595], ["O", "9b", 0.0051, 0.207, 0.0416], ["O", "9b", 0.0227, 0.1829, 0.7737], ["O", "9b", 0.0082, 0.8262, 0.2701], ["O", "9b", 0.1351, 0.4705, 0.828], ["O", "9b", 0.1617, 0.4898, 0.1003], ["O", "9b", 0.1758, 0.6931, 0.5941]], "relaxed_in": "r²SCAN+U (U = 2.4 eV on Ni and 2.5 eV on Fe)", "starting_structure": "a calculated one from the Materials Project"}, "ground_state": {"method": "r²SCAN+U", "program": "our DFT code", "energy_above_hull_meV_per_atom": 87, "magnetic_order": "antiferromagnetic"}, "run_times": {"this_property": ["Our DFT code, r²SCAN+U single point with Bader charges (72 atoms, 49 k-points, spin-polarised): 2.4 min on 16 vCPUs (AMD EPYC)."]}}